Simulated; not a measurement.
{"material": "amorphous Si₀.₆Nb₀.₄O₂.₂ on GaN", "family": "amorphous insulators on GaN and silicon carbide", "design": {"channel": "GaN", "host": "Si", "guest": "Nb", "share": 0.4, "nitrogen": 0}, "what": "one periodic stack of amorphous Si₀.₆Nb₀.₄O₂.₂ and GaN(0001), with two interfaces", "formula": "Ga120Nb14H18N120O86Si21", "method": "Quenched from the melt with the learned potential PET-MAD, and partly relaxed in r²SCAN with the channel's inner planes held. The barriers use this stack's line-up, HSE06 edges for the channel, and dielectric-dependent PBE0 edges for the vibrating glass. The channel is two mirrored halves, whose backs are capped with hydrogen and face each other across a gap.", "check_against_measurements": {"summary": "Barriers for holes were compared with 18 photoemission values from three groups, mostly of simple oxides on GaN. A change of insulator within one group's values was 0.63 eV off, against 1.03 eV for predicting no change, but among the metal oxides alone it was hardly better than predicting no change. Barriers for electrons failed the same check (1.6 eV off, no better than no change), and oxynitrides, the interface's own dipole and the other properties are unchecked.", "properties": {"barrier for holes": {"bar": "missed, with an error in a change of 0.63 eV, where 0.5 was allowed and predicting no change gives 1.03", "least_change_taken_as_resolved": "0.65 eV"}}, "failed": {"barrier for electrons": "an error in a change of 1.63 eV, against a bar of 0.50 and 1.60 for predicting no change"}}, "known_limit": "Against 12 measured cases on GaN and SiC, ten of this method's conduction edges were within about 0.8 eV, as often high as low. MgO's was about 3 eV too low, and that of an oxide of Al and Ti 1.5 eV too high. So a change in the barrier for electrons between insulators was no better than predicting none.", "caveats": ["By our own rule, a cell is partly crystallised if its cations' strongest Bragg peak is over half a perfect crystal's. Glassy ones have 0.15 to 0.4 of it, and some lie between.", "The hybrid's gaps of these glasses can miss those of real films by about 2 eV either way. Silica's is 9.9 eV against a measured 8.9 (Afanas'ev and Stesmans, 2000), and MgO's barriers on GaN are 2.3 eV for holes and 0.1 for electrons, against a measured 1.2 and 2.8 (Supardan and colleagues, 2019)."], "against_photoemission": "This very pair wasn't compared. In the check's SiO₂ on GaN, the barrier for holes is within 0.1 eV of the median of 2 series of measurements (whose values span 1.2 eV). This design may miss by another amount.", "quench_ps": 13.8, "partly_crystallised": false, "strongest_bragg_peak_of_the_cations": 0.207, "barriers_ev": {"electrons": 1.575, "holes": 1.937}, "r2scan_gap_at_one_k_point_ev": 2.254, "largest_force_left_ev_angstrom": 0.097, "structure_from_learned_potential": {"lattice_angstrom": [[9.567, 5.524, 0.0], [-9.567, 5.524, 0.0], [0.0, 0.0, 48.442]], "sites_fractional": [["Ga", 0.998, 0.5017, 0.5761], ["Ga", 0.1624, 0.8276, 0.5811], ["Ga", 0.9972, 0.9982, 0.5724], ["Ga", 0.1632, 0.3305, 0.5788], ["Ga", 0.3258, 0.6592, 0.58], ["Ga", 0.3351, 0.1691, 0.5797], ["Ga", 0.4944, 0.5009, 0.578], ["Ga", 0.6666, 0.834, 0.5785], ["Ga", 0.4963, 0.9909, 0.5816], ["Ga", 0.6603, 0.3383, 0.5798], ["Ga", 0.8319, 0.6663, 0.5817], ["Ga", 0.8265, 0.1648, 0.5772], ["N", 0.1665, 0.6668, 0.5652], ["N", 0.3308, 0.9971, 0.5684], ["N", 0.1657, 0.1646, 0.566], ["N", 0.3276, 0.4948, 0.5652], ["N", 0.4948, 0.8256, 0.5659], ["N", 0.4953, 0.3355, 0.5644], ["N", 0.6655, 0.6654, 0.5671], ["N", 0.8325, 0.0016, 0.5644], ["N", 0.6578, 0.1656, 0.5672], ["N", 0.8298, 0.5015, 0.566], ["N", 0.9984, 0.8319, 0.5658], ["N", 0.9969, 0.331, 0.5648], ["Ga", 0.1677, 0.6673, 0.5254], ["Ga", 0.3332, 0.9993, 0.527], ["Ga", 0.1686, 0.1681, 0.5251], ["Ga", 0.3329, 0.4998, 0.5253], ["Ga", 0.4986, 0.8321, 0.5259], ["Ga", 0.4996, 0.3338, 0.5251], ["Ga", 0.667, 0.6662, 0.5261], ["Ga", 0.8321, 0.0002, 0.5242], ["Ga", 0.6641, 0.1666, 0.5263], ["Ga", 0.832, 0.5001, 0.5258], ["Ga", 0.0001, 0.8311, 0.5253], ["Ga", 0.0, 0.3331, 0.5251], ["N", 0.0, 0.5, 0.5124], ["N", 0.1667, 0.8333, 0.5124], ["N", 0.0, 0.0, 0.5124], ["N", 0.1667, 0.3333, 0.5124], ["N", 0.3333, 0.6667, 0.5124], ["N", 0.3333, 0.1667, 0.5124], ["N", 0.5, 0.5, 0.5124], ["N", 0.6667, 0.8333, 0.5124], ["N", 0.5, 0.0, 0.5124], ["N", 0.6667, 0.3333, 0.5124], ["N", 0.8333, 0.6667, 0.5124], ["N", 0.8333, 0.1667, 0.5124], ["Ga", 0.0, 0.5, 0.472], ["Ga", 0.1667, 0.8333, 0.472], ["Ga", 0.0, 0.0, 0.472], ["Ga", 0.1667, 0.3333, 0.472], ["Ga", 0.3333, 0.6667, 0.472], ["Ga", 0.3333, 0.1667, 0.472], ["Ga", 0.5, 0.5, 0.472], ["Ga", 0.6667, 0.8333, 0.472], ["Ga", 0.5, 0.0, 0.472], ["Ga", 0.6667, 0.3333, 0.472], ["Ga", 0.8333, 0.6667, 0.472], ["Ga", 0.8333, 0.1667, 0.472], ["N", 0.1667, 0.6667, 0.4588], ["N", 0.3333, 1.0, 0.4588], ["N", 0.1667, 0.1667, 0.4588], ["N", 0.3333, 0.5, 0.4588], ["N", 0.5, 0.8333, 0.4588], ["N", 0.5, 0.3333, 0.4588], ["N", 0.6667, 0.6667, 0.4588], ["N", 0.8333, 1.0, 0.4588], ["N", 0.6667, 0.1667, 0.4588], ["N", 0.8333, 0.5, 0.4588], ["N", 0.0, 0.8333, 0.4588], ["N", 1.0, 0.3333, 0.4588], ["Ga", 0.1667, 0.6667, 0.4184], ["Ga", 0.3333, 1.0, 0.4184], ["Ga", 0.1667, 0.1667, 0.4184], ["Ga", 0.3333, 0.5, 0.4184], ["Ga", 0.5, 0.8333, 0.4184], ["Ga", 0.5, 0.3333, 0.4184], ["Ga", 0.6667, 0.6667, 0.4184], ["Ga", 0.8333, 1.0, 0.4184], ["Ga", 0.6667, 0.1667, 0.4184], ["Ga", 0.8333, 0.5, 0.4184], ["Ga", 0.0, 0.8333, 0.4184], ["Ga", 1.0, 0.3333, 0.4184], ["N", 0.0, 0.5, 0.4051], ["N", 0.1667, 0.8333, 0.4051], ["N", 0.0, 0.0, 0.4051], ["N", 0.1667, 0.3333, 0.4051], ["N", 0.3333, 0.6667, 0.4051], ["N", 0.3333, 0.1667, 0.4051], ["N", 0.5, 0.5, 0.4051], ["N", 0.6667, 0.8333, 0.4051], ["N", 0.5, 0.0, 0.4051], ["N", 0.6667, 0.3333, 0.4051], ["N", 0.8333, 0.6667, 0.4051], ["N", 0.8333, 0.1667, 0.4051], ["Ga", 0.0, 0.5, 0.3647], ["Ga", 0.1667, 0.8333, 0.3647], ["Ga", 0.0, 0.0, 0.3647], ["Ga", 0.1667, 0.3333, 0.3647], ["Ga", 0.3333, 0.6667, 0.3647], ["Ga", 0.3333, 0.1667, 0.3647], ["Ga", 0.5, 0.5, 0.3647], ["Ga", 0.6667, 0.8333, 0.3647], ["Ga", 0.5, 0.0, 0.3647], ["Ga", 0.6667, 0.3333, 0.3647], ["Ga", 0.8333, 0.6667, 0.3647], ["Ga", 0.8333, 0.1667, 0.3647], ["N", 0.1667, 0.6667, 0.3515], ["N", 0.3333, 1.0, 0.3515], ["N", 0.1667, 0.1667, 0.3515], ["N", 0.3333, 0.5, 0.3515], ["N", 0.5, 0.8333, 0.3515], ["N", 0.5, 0.3333, 0.3515], ["N", 0.6667, 0.6667, 0.3515], ["N", 0.8333, 1.0, 0.3515], ["N", 0.6667, 0.1667, 0.3515], ["N", 0.8333, 0.5, 0.3515], ["N", 0.0, 0.8333, 0.3515], ["N", 1.0, 0.3333, 0.3515], ["H", 0.3333, 1.0, 0.3305], ["H", 0.1667, 0.1667, 0.3305], ["H", 0.3333, 0.5, 0.3305], ["H", 0.5, 0.8333, 0.3305], ["H", 0.6667, 0.6667, 0.3305], ["H", 0.6667, 0.1667, 0.3305], ["H", 0.8333, 0.5, 0.3305], ["H", 0.0, 0.8333, 0.3305], ["H", 1.0, 0.3333, 0.3305], ["Ga", 0.0087, 0.5046, 0.0023], ["Ga", 0.1642, 0.8303, 0.9993], ["Ga", 0.0029, 0.004, 0.0006], ["Ga", 0.1681, 0.3311, 0.0004], ["Ga", 0.3345, 0.6639, 0.0002], ["Ga", 0.3342, 0.1691, 0.0009], ["Ga", 0.5041, 0.5038, 0.999], ["Ga", 0.6696, 0.8377, 0.9998], ["Ga", 0.5004, 0.0036, 0.9999], ["Ga", 0.6718, 0.3423, 0.9986], ["Ga", 0.8374, 0.6748, 0.0016], ["Ga", 0.8337, 0.173, 0.9997], ["N", 0.173, 0.6699, 0.0143], ["N", 0.3323, 0.9988, 0.0123], ["N", 0.1686, 0.1686, 0.015], ["N", 0.3362, 0.4976, 0.0132], ["N", 0.5005, 0.835, 0.0123], ["N", 0.5048, 0.3372, 0.0125], ["N", 0.6671, 0.6718, 0.0135], ["N", 0.8341, 0.0053, 0.0127], ["N", 0.6667, 0.1729, 0.0128], ["N", 0.8394, 0.506, 0.0131], ["N", 0.0036, 0.8384, 0.0139], ["N", 0.0016, 0.3322, 0.0138], ["Ga", 0.168, 0.6676, 0.054], ["Ga", 0.3328, 0.9995, 0.0531], ["Ga", 0.1669, 0.1671, 0.0542], ["Ga", 0.3338, 0.4992, 0.0534], ["Ga", 0.5, 0.8333, 0.0531], ["Ga", 0.501, 0.3341, 0.0531], ["Ga", 0.6662, 0.6673, 0.0536], ["Ga", 0.8337, 0.0009, 0.0532], ["Ga", 0.6668, 0.1679, 0.0532], ["Ga", 0.8337, 0.5004, 0.0536], ["Ga", 0.0011, 0.8344, 0.0537], ["Ga", 0.0003, 0.3323, 0.0538], ["N", 0.0, 0.5, 0.0668], ["N", 0.1667, 0.8333, 0.0668], ["N", 0.0, 0.0, 0.0668], ["N", 0.1667, 0.3333, 0.0668], ["N", 0.3333, 0.6667, 0.0668], ["N", 0.3333, 0.1667, 0.0668], ["N", 0.5, 0.5, 0.0668], ["N", 0.6667, 0.8333, 0.0668], ["N", 0.5, 0.0, 0.0668], ["N", 0.6667, 0.3333, 0.0668], ["N", 0.8333, 0.6667, 0.0668], ["N", 0.8333, 0.1667, 0.0668], ["Ga", 0.0, 0.5, 0.1072], ["Ga", 0.1667, 0.8333, 0.1072], ["Ga", 0.0, 0.0, 0.1072], ["Ga", 0.1667, 0.3333, 0.1072], ["Ga", 0.3333, 0.6667, 0.1072], ["Ga", 0.3333, 0.1667, 0.1072], ["Ga", 0.5, 0.5, 0.1072], ["Ga", 0.6667, 0.8333, 0.1072], ["Ga", 0.5, 0.0, 0.1072], ["Ga", 0.6667, 0.3333, 0.1072], ["Ga", 0.8333, 0.6667, 0.1072], ["Ga", 0.8333, 0.1667, 0.1072], ["N", 0.1667, 0.6667, 0.1204], ["N", 0.3333, 1.0, 0.1204], ["N", 0.1667, 0.1667, 0.1204], ["N", 0.3333, 0.5, 0.1204], ["N", 0.5, 0.8333, 0.1204], ["N", 0.5, 0.3333, 0.1204], ["N", 0.6667, 0.6667, 0.1204], ["N", 0.8333, 1.0, 0.1204], ["N", 0.6667, 0.1667, 0.1204], ["N", 0.8333, 0.5, 0.1204], ["N", 0.0, 0.8333, 0.1204], ["N", 1.0, 0.3333, 0.1204], ["Ga", 0.1667, 0.6667, 0.1608], ["Ga", 0.3333, 1.0, 0.1608], ["Ga", 0.1667, 0.1667, 0.1608], ["Ga", 0.3333, 0.5, 0.1608], ["Ga", 0.5, 0.8333, 0.1608], ["Ga", 0.5, 0.3333, 0.1608], ["Ga", 0.6667, 0.6667, 0.1608], ["Ga", 0.8333, 1.0, 0.1608], ["Ga", 0.6667, 0.1667, 0.1608], ["Ga", 0.8333, 0.5, 0.1608], ["Ga", 0.0, 0.8333, 0.1608], ["Ga", 1.0, 0.3333, 0.1608], ["N", 0.0, 0.5, 0.1741], ["N", 0.1667, 0.8333, 0.1741], ["N", 0.0, 0.0, 0.1741], ["N", 0.1667, 0.3333, 0.1741], ["N", 0.3333, 0.6667, 0.1741], ["N", 0.3333, 0.1667, 0.1741], ["N", 0.5, 0.5, 0.1741], ["N", 0.6667, 0.8333, 0.1741], ["N", 0.5, 0.0, 0.1741], ["N", 0.6667, 0.3333, 0.1741], ["N", 0.8333, 0.6667, 0.1741], ["N", 0.8333, 0.1667, 0.1741], ["Ga", 0.0, 0.5, 0.2145], ["Ga", 0.1667, 0.8333, 0.2145], ["Ga", 0.0, 0.0, 0.2145], ["Ga", 0.1667, 0.3333, 0.2145], ["Ga", 0.3333, 0.6667, 0.2145], ["Ga", 0.3333, 0.1667, 0.2145], ["Ga", 0.5, 0.5, 0.2145], ["Ga", 0.6667, 0.8333, 0.2145], ["Ga", 0.5, 0.0, 0.2145], ["Ga", 0.6667, 0.3333, 0.2145], ["Ga", 0.8333, 0.6667, 0.2145], ["Ga", 0.8333, 0.1667, 0.2145], ["N", 0.1667, 0.6667, 0.2277], ["N", 0.3333, 1.0, 0.2277], ["N", 0.1667, 0.1667, 0.2277], ["N", 0.3333, 0.5, 0.2277], ["N", 0.5, 0.8333, 0.2277], ["N", 0.5, 0.3333, 0.2277], ["N", 0.6667, 0.6667, 0.2277], ["N", 0.8333, 1.0, 0.2277], ["N", 0.6667, 0.1667, 0.2277], ["N", 0.8333, 0.5, 0.2277], ["N", 0.0, 0.8333, 0.2277], ["N", 1.0, 0.3333, 0.2277], ["H", 0.3333, 1.0, 0.2487], ["H", 0.1667, 0.1667, 0.2487], ["H", 0.3333, 0.5, 0.2487], ["H", 0.5, 0.8333, 0.2487], ["H", 0.6667, 0.6667, 0.2487], ["H", 0.6667, 0.1667, 0.2487], ["H", 0.8333, 0.5, 0.2487], ["H", 0.0, 0.8333, 0.2487], ["H", 1.0, 0.3333, 0.2487], ["O", 0.8994, 0.4473, 0.7245], ["Si", 0.587, 0.8875, 0.6339], ["O", 0.6474, 0.1312, 0.7931], ["O", 0.1782, 0.6489, 0.9216], ["O", 0.3053, 0.0986, 0.6737], ["O", 0.2577, 0.1999, 0.8082], ["O", 0.0103, 0.366, 0.9205], ["O", 0.1253, 0.774, 0.6169], ["O", 0.9477, 0.3568, 0.6673], ["O", 0.8585, 0.7036, 0.6182], ["O", 0.8785, 0.2634, 0.7644], ["O", 0.8924, 0.8152, 0.8621], ["O", 0.6323, 0.3872, 0.6147], ["Nb", 0.4542, 0.0177, 0.8703], ["O", 0.0855, 0.9323, 0.8213], ["Si", 0.988, 0.2229, 0.8409], ["O", 0.8875, 0.1944, 0.815], ["O", 0.709, 0.3788, 0.6824], ["Si", 0.2301, 0.4775, 0.6978], ["O", 0.1907, 0.8436, 0.6875], ["O", 0.3128, 0.176, 0.9641], ["Si", 0.1701, 0.1612, 0.9519], ["O", 0.5521, 0.6628, 0.7569], ["O", 0.2773, 0.4192, 0.9144], ["Si", 0.4866, 0.3582, 0.6286], ["Si", 0.5814, 0.5892, 0.8284], ["Si", 0.9964, 0.749, 0.6366], ["O", 0.7707, 0.954, 0.7098], ["O", 0.2887, 0.5941, 0.6158], ["O", 0.7462, 0.6961, 0.9096], ["O", 0.4781, 0.9721, 0.754], ["Nb", 0.2757, 0.0395, 0.8071], ["Nb", 0.7221, 0.7958, 0.7748], ["O", 0.4336, 0.5903, 0.8295], ["Nb", 0.3196, 0.3947, 0.8161], ["O", 0.5524, 0.4269, 0.9099], ["O", 0.3137, 0.4547, 0.7794], ["Si", 0.8092, 0.2893, 0.7372], ["O", 0.5195, 0.4361, 0.8147], ["Nb", 0.9823, 0.328, 0.6303], ["O", 0.3466, 0.7003, 0.7692], ["Si", 0.5239, 0.8044, 0.8852], ["O", 0.328, 0.5312, 0.7255], ["Nb", 0.8696, 0.3778, 0.9396], ["O", 0.4326, 0.8301, 0.7006], ["O", 0.3042, 0.4918, 0.6669], ["O", 0.3211, 0.6127, 0.9636], ["Si", 0.7459, 0.743, 0.8782], ["O", 0.7837, 0.0938, 0.9097], ["Si", 0.2614, 0.767, 0.7038], ["O", 0.6438, 0.1343, 0.8691], ["Si", 0.327, 0.8326, 0.7623], ["O", 0.6592, 0.9883, 0.661], ["O", 0.0259, 0.0346, 0.9638], ["Si", 0.3839, 0.5762, 0.6387], ["O", 0.1756, 0.1223, 0.9193], ["O", 0.9833, 0.4747, 0.6137], ["O", 0.9827, 0.0771, 0.8472], ["O", 0.4467, 0.6428, 0.8914], ["Nb", 0.4802, 0.2388, 0.6892], ["O", 0.6825, 0.881, 0.9613], ["O", 0.1777, 0.5976, 0.6952], ["O", 0.461, 0.4958, 0.6197], ["Si", 0.3817, 0.5832, 0.757], ["Nb", 0.194, 0.496, 0.9372], ["O", 0.4377, 0.8446, 0.8624], ["Nb", 0.6234, 0.989, 0.6983], ["O", 0.3559, 0.0401, 0.8993], ["O", 0.5231, 0.0186, 0.9615], ["O", 0.4909, 0.3694, 0.6612], ["O", 0.3867, 0.0534, 0.8381], ["O", 0.8038, 0.194, 0.9609], ["Si", 0.7914, 0.2068, 0.8876], ["O", 0.0303, 0.4755, 0.9653], ["O", 0.8272, 0.1797, 0.6155], ["Si", 0.1525, 0.9653, 0.6789], ["O", 0.6811, 0.8477, 0.8754], ["Si", 0.023, 0.9568, 0.8499], ["O", 0.0676, 0.0183, 0.6988], ["O", 0.5008, 0.7315, 0.6478], ["O", 0.954, 0.629, 0.6616], ["O", 0.4238, 0.1473, 0.7806], ["O", 0.7039, 0.7165, 0.8111], ["Nb", 0.8918, 0.4722, 0.6851], ["O", 0.3584, 0.3511, 0.8603], ["O", 0.8564, 0.7925, 0.7585], ["O", 0.1669, 0.3085, 0.9611], ["O", 0.8211, 0.6945, 0.9644], ["Nb", 0.6561, 0.0041, 0.9412], ["O", 0.1286, 0.7767, 0.9635], ["Nb", 0.7015, 0.5598, 0.9402], ["O", 0.1422, 0.3484, 0.8327], ["O", 0.7016, 0.8827, 0.6143], ["O", 0.101, 0.8436, 0.9137], ["O", 0.7123, 0.3951, 0.9602], ["O", 0.1096, 0.3146, 0.7018], ["Si", 0.1903, 0.0028, 0.9031], ["O", 0.0479, 0.8971, 0.6526], ["O", 0.1501, 0.0079, 0.8714], ["O", 0.769, 0.3196, 0.9052], ["Si", 0.7982, 0.1421, 0.7877], ["O", 0.5479, 0.5239, 0.9613], ["O", 0.4953, 0.9431, 0.6179], ["Si", 0.5479, 0.1291, 0.7681], ["O", 0.0119, 0.1173, 0.7474], ["O", 0.4358, 0.2885, 0.7191], ["Nb", 0.9741, 0.1135, 0.7135], ["O", 0.6354, 0.5989, 0.8609], ["O", 0.1244, 0.3015, 0.6165], ["Nb", 0.4294, 0.459, 0.8904], ["O", 0.2282, 0.7849, 0.7355], ["O", 0.3559, 0.2192, 0.6159], ["O", 0.5236, 0.9018, 0.9105], ["O", 0.5516, 0.1105, 0.6967], ["O", 0.9195, 0.2627, 0.8665], ["O", 0.9186, 0.5787, 0.9298], ["O", 0.65, 0.2473, 0.746], ["Si", 0.0819, 0.7145, 0.9332], ["O", 0.7631, 0.9858, 0.7787], ["O", 0.8061, 0.1822, 0.7135], ["O", 0.2583, 0.8781, 0.787]]}, "structure_after_r2scan": {"lattice_angstrom": [[9.567, 5.524, 0.0], [-9.567, 5.524, 0.0], [0.0, 0.0, 48.442]], "sites_fractional": [["Ga", 0.9976, 0.5014, 0.5765], ["Ga", 0.1619, 0.8271, 0.5813], ["Ga", 0.9968, 0.998, 0.5729], ["Ga", 0.1626, 0.3303, 0.5791], ["Ga", 0.3259, 0.6593, 0.58], ["Ga", 0.3346, 0.1685, 0.58], ["Ga", 0.4938, 0.5006, 0.5783], ["Ga", 0.6663, 0.8341, 0.5789], ["Ga", 0.4963, 0.9905, 0.5822], ["Ga", 0.6598, 0.3385, 0.5801], ["Ga", 0.8317, 0.6666, 0.5818], ["Ga", 0.8262, 0.165, 0.5775], ["N", 0.166, 0.6663, 0.5654], ["N", 0.3309, 0.9969, 0.5686], ["N", 0.1655, 0.1647, 0.5662], ["N", 0.3274, 0.4947, 0.5653], ["N", 0.4949, 0.8261, 0.566], ["N", 0.4949, 0.3355, 0.5646], ["N", 0.665, 0.6655, 0.5672], ["N", 0.832, 0.0015, 0.5647], ["N", 0.6574, 0.1658, 0.5674], ["N", 0.8294, 0.5013, 0.5661], ["N", 0.9983, 0.8319, 0.5658], ["N", 0.9965, 0.331, 0.5649], ["Ga", 0.1676, 0.6672, 0.5256], ["Ga", 0.3333, 0.9992, 0.5271], ["Ga", 0.1685, 0.1682, 0.5252], ["Ga", 0.3328, 0.4998, 0.5254], ["Ga", 0.4986, 0.8323, 0.5261], ["Ga", 0.4996, 0.3339, 0.5253], ["Ga", 0.6668, 0.6662, 0.5263], ["Ga", 0.8321, 0.0003, 0.5245], ["Ga", 0.664, 0.1666, 0.5265], ["Ga", 0.832, 0.5001, 0.5259], ["Ga", 0.0001, 0.8312, 0.5254], ["Ga", 1.0, 0.3332, 0.5252], ["N", 0.0, 0.5, 0.5124], ["N", 0.1667, 0.8333, 0.5124], ["N", 0.0, 0.0, 0.5124], ["N", 0.1667, 0.3333, 0.5124], ["N", 0.3333, 0.6667, 0.5124], ["N", 0.3333, 0.1667, 0.5124], ["N", 0.5, 0.5, 0.5124], ["N", 0.6667, 0.8333, 0.5124], ["N", 0.5, 0.0, 0.5124], ["N", 0.6667, 0.3333, 0.5124], ["N", 0.8333, 0.6667, 0.5124], ["N", 0.8333, 0.1667, 0.5124], ["Ga", 0.0, 0.5, 0.472], ["Ga", 0.1667, 0.8333, 0.472], ["Ga", 0.0, 0.0, 0.472], ["Ga", 0.1667, 0.3333, 0.472], ["Ga", 0.3333, 0.6667, 0.472], ["Ga", 0.3333, 0.1667, 0.472], ["Ga", 0.5, 0.5, 0.472], ["Ga", 0.6667, 0.8333, 0.472], ["Ga", 0.5, 0.0, 0.472], ["Ga", 0.6667, 0.3333, 0.472], ["Ga", 0.8333, 0.6667, 0.472], ["Ga", 0.8333, 0.1667, 0.472], ["N", 0.1667, 0.6667, 0.4588], ["N", 0.3333, 1.0, 0.4588], ["N", 0.1667, 0.1667, 0.4588], ["N", 0.3333, 0.5, 0.4588], ["N", 0.5, 0.8333, 0.4588], ["N", 0.5, 0.3333, 0.4588], ["N", 0.6667, 0.6667, 0.4588], ["N", 0.8333, 1.0, 0.4588], ["N", 0.6667, 0.1667, 0.4588], ["N", 0.8333, 0.5, 0.4588], ["N", 0.0, 0.8333, 0.4588], ["N", 1.0, 0.3333, 0.4588], ["Ga", 0.1667, 0.6667, 0.4184], ["Ga", 0.3333, 1.0, 0.4184], ["Ga", 0.1667, 0.1667, 0.4184], ["Ga", 0.3333, 0.5, 0.4184], ["Ga", 0.5, 0.8333, 0.4184], ["Ga", 0.5, 0.3333, 0.4184], ["Ga", 0.6667, 0.6667, 0.4184], ["Ga", 0.8333, 1.0, 0.4184], ["Ga", 0.6667, 0.1667, 0.4184], ["Ga", 0.8333, 0.5, 0.4184], ["Ga", 0.0, 0.8333, 0.4184], ["Ga", 1.0, 0.3333, 0.4184], ["N", 0.0, 0.5, 0.4051], ["N", 0.1667, 0.8333, 0.4051], ["N", 0.0, 0.0, 0.4051], ["N", 0.1667, 0.3333, 0.4051], ["N", 0.3333, 0.6667, 0.4051], ["N", 0.3333, 0.1667, 0.4051], ["N", 0.5, 0.5, 0.4051], ["N", 0.6667, 0.8333, 0.4051], ["N", 0.5, 0.0, 0.4051], ["N", 0.6667, 0.3333, 0.4051], ["N", 0.8333, 0.6667, 0.4051], ["N", 0.8333, 0.1667, 0.4051], ["Ga", 0.0, 0.5, 0.3647], ["Ga", 0.1667, 0.8333, 0.3647], ["Ga", 0.0, 0.0, 0.3647], ["Ga", 0.1667, 0.3333, 0.3647], ["Ga", 0.3333, 0.6667, 0.3647], ["Ga", 0.3333, 0.1667, 0.3647], ["Ga", 0.5, 0.5, 0.3647], ["Ga", 0.6667, 0.8333, 0.3647], ["Ga", 0.5, 0.0, 0.3647], ["Ga", 0.6667, 0.3333, 0.3647], ["Ga", 0.8333, 0.6667, 0.3647], ["Ga", 0.8333, 0.1667, 0.3647], ["N", 0.1667, 0.6667, 0.3515], ["N", 0.3333, 1.0, 0.3515], ["N", 0.1667, 0.1667, 0.3515], ["N", 0.3333, 0.5, 0.3515], ["N", 0.5, 0.8333, 0.3515], ["N", 0.5, 0.3333, 0.3515], ["N", 0.6667, 0.6667, 0.3515], ["N", 0.8333, 1.0, 0.3515], ["N", 0.6667, 0.1667, 0.3515], ["N", 0.8333, 0.5, 0.3515], ["N", 0.0, 0.8333, 0.3515], ["N", 1.0, 0.3333, 0.3515], ["H", 0.3333, 1.0, 0.3305], ["H", 0.1667, 0.1667, 0.3305], ["H", 0.3333, 0.5, 0.3305], ["H", 0.5, 0.8333, 0.3305], ["H", 0.6667, 0.6667, 0.3305], ["H", 0.6667, 0.1667, 0.3305], ["H", 0.8333, 0.5, 0.3305], ["H", 0.0, 0.8333, 0.3305], ["H", 1.0, 0.3333, 0.3305], ["Ga", 0.0098, 0.5036, 0.0022], ["Ga", 0.165, 0.8289, 0.9991], ["Ga", 0.0043, 0.0036, 0.0005], ["Ga", 0.1695, 0.33, 0.0002], ["Ga", 0.3354, 0.6626, 0.0001], ["Ga", 0.3358, 0.1684, 0.001], ["Ga", 0.5054, 0.5029, 0.9988], ["Ga", 0.6707, 0.8372, 0.0001], ["Ga", 0.5017, 0.0027, 0.9999], ["Ga", 0.6733, 0.3412, 0.9983], ["Ga", 0.8381, 0.6737, 0.0012], ["Ga", 0.8349, 0.1722, 0.9997], ["N", 0.174, 0.6689, 0.0142], ["N", 0.3331, 0.9977, 0.0122], ["N", 0.17, 0.168, 0.015], ["N", 0.3375, 0.4964, 0.0132], ["N", 0.5013, 0.8338, 0.0124], ["N", 0.5067, 0.3369, 0.0124], ["N", 0.6683, 0.6709, 0.0134], ["N", 0.8359, 0.0052, 0.0128], ["N", 0.668, 0.1724, 0.0128], ["N", 0.8406, 0.5052, 0.0129], ["N", 0.0043, 0.8373, 0.0136], ["N", 0.0034, 0.3317, 0.0138], ["Ga", 0.1681, 0.6675, 0.0539], ["Ga", 0.3329, 0.9992, 0.053], ["Ga", 0.1669, 0.1671, 0.0542], ["Ga", 0.3339, 0.4989, 0.0533], ["Ga", 0.4999, 0.8332, 0.0531], ["Ga", 0.5013, 0.3343, 0.053], ["Ga", 0.6663, 0.6671, 0.0535], ["Ga", 0.834, 0.0011, 0.0533], ["Ga", 0.6668, 0.168, 0.0532], ["Ga", 0.8338, 0.5004, 0.0534], ["Ga", 0.001, 0.8342, 0.0536], ["Ga", 0.0005, 0.3323, 0.0538], ["N", 0.0, 0.5, 0.0668], ["N", 0.1667, 0.8333, 0.0668], ["N", 0.0, 0.0, 0.0668], ["N", 0.1667, 0.3333, 0.0668], ["N", 0.3333, 0.6667, 0.0668], ["N", 0.3333, 0.1667, 0.0668], ["N", 0.5, 0.5, 0.0668], ["N", 0.6667, 0.8333, 0.0668], ["N", 0.5, 0.0, 0.0668], ["N", 0.6667, 0.3333, 0.0668], ["N", 0.8333, 0.6667, 0.0668], ["N", 0.8333, 0.1667, 0.0668], ["Ga", 0.0, 0.5, 0.1072], ["Ga", 0.1667, 0.8333, 0.1072], ["Ga", 0.0, 0.0, 0.1072], ["Ga", 0.1667, 0.3333, 0.1072], ["Ga", 0.3333, 0.6667, 0.1072], ["Ga", 0.3333, 0.1667, 0.1072], ["Ga", 0.5, 0.5, 0.1072], ["Ga", 0.6667, 0.8333, 0.1072], ["Ga", 0.5, 0.0, 0.1072], ["Ga", 0.6667, 0.3333, 0.1072], ["Ga", 0.8333, 0.6667, 0.1072], ["Ga", 0.8333, 0.1667, 0.1072], ["N", 0.1667, 0.6667, 0.1204], ["N", 0.3333, 1.0, 0.1204], ["N", 0.1667, 0.1667, 0.1204], ["N", 0.3333, 0.5, 0.1204], ["N", 0.5, 0.8333, 0.1204], ["N", 0.5, 0.3333, 0.1204], ["N", 0.6667, 0.6667, 0.1204], ["N", 0.8333, 1.0, 0.1204], ["N", 0.6667, 0.1667, 0.1204], ["N", 0.8333, 0.5, 0.1204], ["N", 0.0, 0.8333, 0.1204], ["N", 1.0, 0.3333, 0.1204], ["Ga", 0.1667, 0.6667, 0.1608], ["Ga", 0.3333, 1.0, 0.1608], ["Ga", 0.1667, 0.1667, 0.1608], ["Ga", 0.3333, 0.5, 0.1608], ["Ga", 0.5, 0.8333, 0.1608], ["Ga", 0.5, 0.3333, 0.1608], ["Ga", 0.6667, 0.6667, 0.1608], ["Ga", 0.8333, 1.0, 0.1608], ["Ga", 0.6667, 0.1667, 0.1608], ["Ga", 0.8333, 0.5, 0.1608], ["Ga", 0.0, 0.8333, 0.1608], ["Ga", 1.0, 0.3333, 0.1608], ["N", 0.0, 0.5, 0.1741], ["N", 0.1667, 0.8333, 0.1741], ["N", 0.0, 0.0, 0.1741], ["N", 0.1667, 0.3333, 0.1741], ["N", 0.3333, 0.6667, 0.1741], ["N", 0.3333, 0.1667, 0.1741], ["N", 0.5, 0.5, 0.1741], ["N", 0.6667, 0.8333, 0.1741], ["N", 0.5, 0.0, 0.1741], ["N", 0.6667, 0.3333, 0.1741], ["N", 0.8333, 0.6667, 0.1741], ["N", 0.8333, 0.1667, 0.1741], ["Ga", 0.0, 0.5, 0.2145], ["Ga", 0.1667, 0.8333, 0.2145], ["Ga", 0.0, 0.0, 0.2145], ["Ga", 0.1667, 0.3333, 0.2145], ["Ga", 0.3333, 0.6667, 0.2145], ["Ga", 0.3333, 0.1667, 0.2145], ["Ga", 0.5, 0.5, 0.2145], ["Ga", 0.6667, 0.8333, 0.2145], ["Ga", 0.5, 0.0, 0.2145], ["Ga", 0.6667, 0.3333, 0.2145], ["Ga", 0.8333, 0.6667, 0.2145], ["Ga", 0.8333, 0.1667, 0.2145], ["N", 0.1667, 0.6667, 0.2277], ["N", 0.3333, 1.0, 0.2277], ["N", 0.1667, 0.1667, 0.2277], ["N", 0.3333, 0.5, 0.2277], ["N", 0.5, 0.8333, 0.2277], ["N", 0.5, 0.3333, 0.2277], ["N", 0.6667, 0.6667, 0.2277], ["N", 0.8333, 1.0, 0.2277], ["N", 0.6667, 0.1667, 0.2277], ["N", 0.8333, 0.5, 0.2277], ["N", 0.0, 0.8333, 0.2277], ["N", 1.0, 0.3333, 0.2277], ["H", 0.3333, 1.0, 0.2487], ["H", 0.1667, 0.1667, 0.2487], ["H", 0.3333, 0.5, 0.2487], ["H", 0.5, 0.8333, 0.2487], ["H", 0.6667, 0.6667, 0.2487], ["H", 0.6667, 0.1667, 0.2487], ["H", 0.8333, 0.5, 0.2487], ["H", 0.0, 0.8333, 0.2487], ["H", 1.0, 0.3333, 0.2487], ["O", 0.9018, 0.446, 0.725], ["Si", 0.5879, 0.8867, 0.6347], ["O", 0.6397, 0.1235, 0.7925], ["O", 0.1833, 0.6459, 0.9217], ["O", 0.3018, 0.0967, 0.6754], ["O", 0.2611, 0.1941, 0.8082], ["O", 0.0172, 0.3627, 0.9209], ["O", 0.126, 0.7754, 0.6171], ["O", 0.9429, 0.3546, 0.6674], ["O", 0.8596, 0.7056, 0.6182], ["O", 0.875, 0.2589, 0.7651], ["O", 0.893, 0.8088, 0.8612], ["O", 0.6312, 0.3869, 0.6149], ["Nb", 0.4606, 0.0206, 0.8687], ["O", 0.0912, 0.9225, 0.8211], ["Si", 0.9868, 0.2141, 0.8398], ["O", 0.8744, 0.1862, 0.8162], ["O", 0.7095, 0.3822, 0.6834], ["Si", 0.2266, 0.4755, 0.6975], ["O", 0.1817, 0.841, 0.69], ["O", 0.316, 0.174, 0.9642], ["Si", 0.1739, 0.1587, 0.9516], ["O", 0.56, 0.6516, 0.755], ["O", 0.2865, 0.4158, 0.915], ["Si", 0.4854, 0.3574, 0.6289], ["Si", 0.5809, 0.5847, 0.8274], ["Si", 0.9966, 0.7492, 0.6369], ["O", 0.7606, 0.9482, 0.7122], ["O", 0.291, 0.5983, 0.6159], ["O", 0.7471, 0.6912, 0.9088], ["O", 0.4814, 0.9694, 0.7518], ["Nb", 0.2775, 0.0331, 0.8056], ["Nb", 0.7239, 0.7923, 0.7737], ["O", 0.4326, 0.5846, 0.8282], ["Nb", 0.3199, 0.3892, 0.8149], ["O", 0.5553, 0.423, 0.9095], ["O", 0.3182, 0.4495, 0.7779], ["Si", 0.8105, 0.2879, 0.7375], ["O", 0.5202, 0.4302, 0.8146], ["Nb", 0.9809, 0.3271, 0.6306], ["O", 0.3663, 0.7022, 0.7686], ["Si", 0.5263, 0.8013, 0.8856], ["O", 0.329, 0.531, 0.7246], ["Nb", 0.8759, 0.3766, 0.9397], ["O", 0.4254, 0.8276, 0.6998], ["O", 0.3003, 0.4906, 0.6666], ["O", 0.3241, 0.6095, 0.9638], ["Si", 0.7468, 0.7387, 0.8774], ["O", 0.7877, 0.089, 0.9102], ["Si", 0.2556, 0.7625, 0.7042], ["O", 0.6514, 0.1315, 0.8691], ["Si", 0.3355, 0.8271, 0.7619], ["O", 0.6603, 0.9851, 0.662], ["O", 0.0303, 0.0316, 0.9637], ["Si", 0.3832, 0.5762, 0.6388], ["O", 0.1808, 0.119, 0.9191], ["O", 0.9817, 0.4739, 0.6141], ["O", 0.9838, 0.0681, 0.8444], ["O", 0.4449, 0.6383, 0.8904], ["Nb", 0.4806, 0.2388, 0.6895], ["O", 0.6872, 0.878, 0.9619], ["O", 0.1717, 0.5939, 0.6949], ["O", 0.4587, 0.4945, 0.6199], ["Si", 0.3901, 0.5785, 0.7558], ["Nb", 0.2007, 0.4931, 0.9367], ["O", 0.4418, 0.8459, 0.8631], ["Nb", 0.6178, 0.9848, 0.6991], ["O", 0.3607, 0.0382, 0.898], ["O", 0.5267, 0.0155, 0.9618], ["O", 0.4884, 0.3682, 0.6615], ["O", 0.3921, 0.0541, 0.8366], ["O", 0.8074, 0.1921, 0.9611], ["Si", 0.7988, 0.2015, 0.8877], ["O", 0.0337, 0.4733, 0.9654], ["O", 0.827, 0.1781, 0.6156], ["Si", 0.148, 0.964, 0.6799], ["O", 0.6827, 0.8441, 0.8751], ["Si", 0.0251, 0.9496, 0.8489], ["O", 0.059, 0.0151, 0.699], ["O", 0.5014, 0.73, 0.6483], ["O", 0.9551, 0.6291, 0.6616], ["O", 0.4189, 0.1411, 0.778], ["O", 0.7028, 0.7125, 0.8101], ["Nb", 0.8927, 0.4737, 0.6857], ["O", 0.3577, 0.348, 0.86], ["O", 0.8654, 0.796, 0.7591], ["O", 0.1697, 0.3055, 0.9611], ["O", 0.823, 0.6891, 0.9638], ["Nb", 0.6598, 0.9999, 0.9417], ["O", 0.129, 0.7717, 0.9635], ["Nb", 0.7022, 0.5546, 0.9397], ["O", 0.1391, 0.3389, 0.8304], ["O", 0.701, 0.8806, 0.6148], ["O", 0.1087, 0.8416, 0.9135], ["O", 0.7153, 0.392, 0.9599], ["O", 0.1061, 0.3136, 0.7019], ["Si", 0.1949, 0.0002, 0.9025], ["O", 0.0486, 0.8972, 0.6529], ["O", 0.1485, 0.004, 0.8713], ["O", 0.7785, 0.3166, 0.905], ["Si", 0.7918, 0.1356, 0.788], ["O", 0.5497, 0.5191, 0.9611], ["O", 0.4975, 0.9438, 0.6185], ["Si", 0.5461, 0.1249, 0.7668], ["O", 0.0089, 0.1172, 0.7474], ["O", 0.4417, 0.2908, 0.7197], ["Nb", 0.9678, 0.1118, 0.7138], ["O", 0.6332, 0.5949, 0.8602], ["O", 0.126, 0.3054, 0.6168], ["Nb", 0.4341, 0.457, 0.8895], ["O", 0.2272, 0.772, 0.7366], ["O", 0.3559, 0.2173, 0.6162], ["O", 0.5281, 0.891, 0.9122], ["O", 0.552, 0.1106, 0.6966], ["O", 0.9291, 0.2538, 0.8672], ["O", 0.9242, 0.5757, 0.9293], ["O", 0.6512, 0.2465, 0.7457], ["Si", 0.087, 0.7118, 0.9329], ["O", 0.7604, 0.9805, 0.779], ["O", 0.8062, 0.1809, 0.7137], ["O", 0.2718, 0.8715, 0.7876]]}, "definitions": "The barrier for holes is the channel's valence edge less the insulator's, and that for electrons is the insulator's conduction edge less the channel's. By our own rule, the glass's valence edge passes over one filled level for every 20 anions, which in oxides usually puts it 0.2 to 0.7 eV under the highest, and with nitrogen can put it further. Its conduction edge passes over up to as many empty levels that are spread over fewer than ten atoms.", "run_times": ["r²SCAN and HSE06 on the channel's crystal (4 atoms): 11 s on 16 vCPUs (Intel Xeon).", "melt, quench and vibrations of the glass with PET-MAD, 6 runs (112 atoms): 2,250 to 2,415 s each on 4 vCPUs (AMD EPYC).", "r²SCAN relaxation of the glass in the DFT code, 6 runs (112 atoms): 151 to 645 s each on 16 vCPUs (AMD EPYC, Intel Xeon).", "levels of the glass in the DFT code, once with HSE06 and twice with dielectric-dependent PBE0, 6 runs (112 atoms): 336 to 1,456 s each on 16 vCPUs (AMD EPYC, Intel Xeon).", "melt and quench of the insulator on the channel with PET-MAD, 10 runs (289 atoms): 721 to 1,954 s each on 16 vCPUs (AMD EPYC, Intel Xeon).", "r²SCAN relaxation of the stack in the DFT code, 10 runs (379 atoms): 291 to 763 s each on 16 vCPUs (AMD EPYC, Intel Xeon)."]}